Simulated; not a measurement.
{"formula": "Tl2TaBr4Cl2", "space_group": "C2/m", "property": "relaxed structure and formation energy", "method": {"name": "r²SCAN+rVV10", "program": "our DFT code"}, "notes": ["The values with spin–orbit coupling rest on a further run, with no atom moved and the spins started along c. All the others leave it out. In our tests on six compounds, our DFT code and VASP differed by 0.01 eV per atom on average in the coupling's effect on the formation energy.", "The hull is built from a list of measured and predicted phases of these elements, in the same method. Most of those were relaxed by a learned potential and then loosely by DFT, which in a few left the potential's cell as it was.", "In our tests the cohesive energies of 22 transition metals missed by 0.4 eV per atom on average, and a compound carries its elements' errors in proportion.", "Without spin–orbit coupling, which lowers free atoms of Tl, Pb, Bi and Po, the cohesive energy is too high.", "Our list of phases has no other structure of this formula, so none was compared.", "Its gap is called direct or indirect in the zone of the magnetic cell, which is twice as large as the crystal's primitive cell and folds its bands.", "Without a U, the gap in r²SCAN+rVV10 of a compound with moments on an open d shell can be several times too narrow.", "The magnetic orders were compared without spin–orbit coupling, which is strong on Ta, and can change which is lowest.", "r²SCAN+rVV10 can choose the wrong magnetic order, or give one to a crystal that really has none."], "structure": {"cell": {"a": 11.812, "b": 7.422, "c": 5.995, "beta": 94.76}, "sites": [["Tl", "4i", 0.3494, 0, 0.7439], ["Ta", "2a", 0, 0, 0], ["Br", "8j", 0.1061, 0.2508, 0.7981], ["Cl", "4i", 0.1445, 0, 0.2918]], "relaxed_in": "r²SCAN+rVV10", "before_relaxation": {"source": "a calculated one from the Alexandria database", "space_group": "C2/m", "cell": {"a": 12.262, "b": 7.659, "c": 6.611, "beta": 100.46}, "sites": [["Tl", "4i", 0.3298, 0, 0.7856], ["Ta", "2a", 0, 0, 0], ["Br", "8j", 0.0949, 0.2419, 0.8138], ["Cl", "4i", 0.1533, 0, 0.2758]]}}, "values": {"formation_energy_eV_per_atom": -1.166, "energy_above_hull_meV_per_atom": 19, "cohesive_energy_eV_per_atom": 3.57, "band_gap_eV": 0.61, "gap_is_direct": false, "least_direct_gap_eV": 0.7, "density_g_per_cm3": 6.22, "volume_Å3_per_atom": 29.1, "magnetic_order": "antiferromagnetic", "kind_of_order_is_decided_in_this_method": true, "net_moment_μB_per_formula_unit": 0.0, "formation_energy_with_spin_orbit_eV_per_atom": -1.124, "band_gap_with_spin_orbit_eV": 0.59, "dimensions_of_bonding": 3, "is_polar": false, "nearest_neighbours_Å": {"Ta–Cl": 2.34, "Ta–Br": 2.6, "Tl–Br": 3.32}, "neighbours": {"Tl": "8 Br at 3.32 to 3.81 Å [distorted TlBr₈ cube]", "Ta": "2 Cl at 2.34 Å (180° apart) and 4 Br at 2.60 Å [TaCl₂Br₄ octahedron]", "Br": "1 Ta at 2.60 Å and 4 Tl at 3.32 to 3.81 Å", "Cl": "1 Ta at 2.34 Å"}, "shortest_distances_of_other_pairs_Å": {"Tl–Cl": 3.48}, "lowest_mixture_of_other_formulas": [{"formula": "TlTaBr6", "space_group": "C2/c", "share_of_atoms": 0.385, "formation_energy_eV_per_atom": -1.049, "structure_is_from": "Alexandria"}, {"formula": "TlBr", "space_group": "Pm-3m", "share_of_atoms": 0.311, "formation_energy_eV_per_atom": -0.954, "structure_is_from": "the Materials Project"}, {"formula": "Ta2Cl5", "space_group": "Ia-3d", "share_of_atoms": 0.156, "formation_energy_eV_per_atom": -1.591, "structure_is_from": "the Materials Project"}, {"formula": "TlTaCl6", "space_group": "C2/c", "share_of_atoms": 0.148, "formation_energy_eV_per_atom": -1.597, "structure_is_from": "the Materials Project"}], "energy_above_that_mixture_meV_per_atom": 19}, "notes_on_the_results": {"notes": ["DFT reaches this structure both by itself and after a learned potential has taken the relaxation's first steps. No distortion of lower symmetry was looked for, except any that an order of spins or orbitals brings, so the crystal may be unstable against one.", "Through its 8 Br, Tl shares faces with 2 Tl, edges with 6 Tl and 3 Ta, and corners with 4 Tl and 2 Ta. Through its 4 Br and 2 Cl, Ta shares edges with 6 Tl, and corners with 4 Tl.", "The crystal's strongest bonds, judged by their lengths, formed layers before its relaxation, and now form a three-dimensional network. A bond that joins them, Tl–Br, has shortened from 4.67 to 3.81 Å.", "The formation energy is relative to hcp Tl, bcc Ta, solid Br₂ and Cl₂ molecules."], "on_the_method": {"known_error": "On compounds with a large volume per atom in our tests, it missed measured formation enthalpies by 0.06 eV per atom and volumes by 1.7% on average. Its competing phases and elements may have used any of our builds. Put on one zero, their energies agreed within 0.13 meV per atom in nine of ten, but about one magnetic run in fifty ended in another state."}}, "run_times": {"relaxation_and_ground_state": ["The learned potential PET-MAD, first guess at the structure, which DFT may not use (9 atoms): 16 s on 4 vCPUs (Intel Xeon).", "Our DFT code, r²SCAN+rVV10 single point, 4 runs (9 atoms): from 13 s (30 k-points, spin-polarised) to 34 s (72 k-points, spin-polarised, light settings) on 4 vCPUs (Intel Xeon), summing to 85 s.", "Our DFT code, r²SCAN+rVV10 single point, 16 runs (spin-polarised): from 6 s (18 atoms, 48 k-points, light settings) to 16 s (9 atoms, 192 k-points) on 16 vCPUs, summing to 2.7 min.", "Our DFT code, r²SCAN+rVV10 relaxation, 6 runs (spin-polarised): from 9 s (9 atoms, 36 k-points, 2 steps) to 41 s (18 atoms, 120 k-points, 4 steps) on 16 vCPUs (Intel Xeon), summing to 2.1 min.", "Our DFT code, r²SCAN+rVV10 single point with band energies, 4 runs (18 atoms, spin-polarised): from 12 s (24 k-points, bands at 13 k-points) to 57 s (120 k-points, bands at 60 k-points) on 16 vCPUs (Intel Xeon), summing to 2.7 min.", "Our DFT code, r²SCAN+rVV10+SOC single point with band energies (18 atoms, 24 k-points, bands at 13 k-points): 77 s on 16 vCPUs (Intel Xeon).", "Together these used 2.4 vCPU-hours."]}}